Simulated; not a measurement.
{"formula": "NiCo2SiO4", "space_group": "Cm", "property": "refractive index and optical absorption", "method": {"name": "r²SCAN+U by independent particles, moved to HSE06's gap, without excitons, local fields, phonons or spin–orbit coupling", "program": "dft", "known_error": "We have no test on magnets, and in our tests on 54 other crystals with direct gaps over 1.2 eV, it missed the refractive index measured below the gap by 3% on average."}, "notes": ["Those differ slightly, which adds to the error of any difference between the runs, and can by itself fail a check.", "In a magnet one shift for all transitions is crude, and those within an ion's own shell, which colour many such crystals, are missing.", "HSE06 can hold up moments and open a false gap in a compound that is really a metal, as many with one d electron or a mixed valence are.", "The onsets share the error of HSE06's gap. In our tests on 44 magnetic insulators of 3d metals, HSE06 missed the measured gap, mostly an edge of absorption, by 0.7 eV on average, and was usually too wide.", "Coordinates of k are in the reciprocal axes of the conventional cell.", "The remaining notes are on the crystal's structure and ground state.", "In our tests on oxides, the gap in r²SCAN with a U missed measured ones by 0.5 eV on average, and was about as often too wide as too narrow.", "r²SCAN+U can choose the wrong magnetic order, or give one to a crystal that really has none.", "With a U, an order of the d orbitals can distort a crystal far more than it really does."], "caution": "The crystal's structure or ground state is in some doubt; see the notes after the results.", "values": {"refractive_index_at_long_wavelengths": 2.21, "electronic_permittivity": 4.88, "refractive_index_at_589_nm": 2.56, "refractive_index_at_589_nm_by_polarisation": {"at 18° from c": 2.32, "at 52° from a": 2.61, "along b": 2.73}, "birefringence_at_long_wavelengths": 0.177, "birefringence_at_589_nm": 0.414, "abbe_number": null, "onset_of_direct_absorption_at_1_per_μm_eV": 2.33, "onset_above_band_gap_eV": 1.38, "onset_of_direct_absorption_at_10_per_μm_eV": 2.37, "direct_absorption_at_589_nm_per_μm": 0, "efficiency_of_an_ideal_solar_cell_0.5_μm_thick_by_direct_absorption_percent": 4.8}, "structure": {"cell": {"a": 6.549, "b": 6.372, "c": 5.204, "beta": 123.7}, "sites": [["Ni", "2a", 0, 0, 0], ["Co", "4b", 0.0847, 0.2164, 0.6304], ["Si", "2a", 0.5774, 0, 0.1342], ["O", "2a", 0.5216, 0, 0.4004], ["O", "2a", 0.8774, 0, 0.2982], ["O", "4b", 0.4594, 0.2029, 0.9044]], "relaxed_in": "r²SCAN+U (U = 2.4 eV on Ni and 2.3 eV on Co)", "starting_structure": "a calculated one from the Alexandria database"}, "ground_state": {"method": "r²SCAN+U", "program": "dft", "energy_above_hull_meV_per_atom": 286, "magnetic_order": "ferromagnetic", "kind_of_order_is_decided_in_this_method": false}, "notes_on_the_results": {"notes": ["Every transition is moved up by 0.74 eV, which makes the least direct gap 2.33 eV, as in HSE06. The band gap in HSE06 is 0.96 eV, and without a phonon or the flip of a spin nothing is absorbed between the two.", "The transition across r²SCAN+U's least direct gap, at a point near k = (0.21, 0, 0.09), is weak: its Kane energy 2|p|²/m is 0.48 eV, as a mean over polarisations. No transition at that point up to 3.0 eV higher has a mean Kane energy of 1 eV. But absorption is strong just above that gap, so the transition across the least direct gap doesn't describe the edge.", "The polarisations' onsets lie close together: their spread, from where one reaches 1 per μm to where all do, is 0.01 eV.", "Up to 9 eV, the mean ε₂, smoothed, has a peak of 5.1 at 2.9 eV.", "The mean index rises by 0.0993 from 656 to 486 nm, for an Abbe number of 15.7, which doesn't count, since the crystal absorbs at or near those wavelengths.", "Sunlight (AM1.5G) offers 50.5 mA/cm² above the band gap of 0.96 eV, of which a film 500 nm thick on a mirror, with no reflection at its front, absorbs 8.4 by direct transitions. With only the radiative loss of a perfect absorber with that gap, a film's efficiency would be 4.8%.", "The remaining notes are on the crystal's structure and ground state.", "The crystal's relaxation began in space group Fmm2 with 8 atoms in the primitive cell, and didn't keep that symmetry.", "The lowest calculated mixture of competing phases rests on the fitted energy of Ni, with which that metal's compounds are usually off by 0.1 eV for each of its atoms, and seldom by over 0.3. Alloys and other metal-rich compounds of Ni are left out in r²SCAN+U, and one of them might lower the mixture.", "The magnetic order is undecided, since an order that lay near or below parallel spins in rougher runs has no final run on this structure.", "The gap depends on the magnetic order: on the k-points of the final runs in r²SCAN+U, an order with opposed spins at +3.7 meV per Ni or Co atom has a gap about 0.7 eV wider than the given order's."]}, "run_times": {"this_property": ["HSE06 single point with band energies (8 atoms, 75 k-points, bands at 7 k-points, spin-polarised): 42 s on 16 vCPUs (AMD EPYC).", "PBEsol+U single point, 2 runs (8 atoms, 32 k-points, spin-polarised): 9 to 11 s each on 4 vCPUs (AMD EPYC).", "PBEsol+U search for the lowest filling of the orbitals (8 atoms, 32 k-points, spin-polarised, light settings): 31 s on 4 vCPUs (AMD EPYC).", "HSE06 single point with band energies (8 atoms, 75 k-points, bands at 7 k-points, spin-polarised): 2.4 min on 16 vCPUs (AMD EPYC).", "r²SCAN+U single point with independent-particle optics, 2 runs (8 atoms, 448 k-points, spin-polarised): 54 s (1 k-point for the optics, 27 empty bands) and 3.3 min (37 empty bands) on 16 vCPUs (AMD EPYC).", "Together these used 2.0 vCPU-hours."]}}